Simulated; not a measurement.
{"material": "amorphous Si₉₅N₅ at 2.297 g/cm³", "nominal_atomic_percent": {"N": 5.0, "Si": 95.0}, "how_its_cells_were_made": "Learned potentials (NEPs) cooled 6 melts of about 99 atoms (starting temperature 1900 to 2200 K) at 3.3 to 240 K/ps, at the stated density. Of several coolings of each, the amorphous one of lowest energy was annealed by the learned potential PET-MAD. The amorphous ones were 4 from NEP89 and 2 from the NEP fitted to PBEsol. VASP, in r²SCAN+rVV10 without spin, then relaxed each glass's atoms at 0 K. Springs hindered gas molecules from forming while it was hot. The density is an input. So fast a quench leaves far more dangling bonds than a real film has, and the composition may really crystallise or unmix.", "cell": "Number 4 of 6. One cell's values scatter about the glass's.", "atoms_in_the_cell": {"N": 6, "Si": 95}, "structure": {"method": "A learned potential's quench, last relaxed in r²SCAN+rVV10 by our DFT code.", "cubic_cell_side_angstrom": 12.577, "positions_angstrom": {"N": [[6.54, 10.81, 10.16], [3.13, 5.75, 5.31], [4.23, 3.76, 6.93], [7.27, 0.3, 11.97], [1.19, 4.02, 6.2], [5.76, 4.91, 4.77]], "Si": [[8.91, 3.62, 8.5], [4.16, 4.96, 4.13], [7.56, 11.84, 4.49], [2.37, 12.53, 10.07], [12.55, 2.88, 11.85], [2.0, 8.61, 10.27], [3.18, 2.87, 3.82], [7.45, 8.94, 1.92], [9.24, 10.01, 0.67], [6.78, 11.98, 8.86], [10.27, 9.04, 5.65], [3.16, 0.49, 7.9], [6.75, 6.67, 1.87], [12.35, 6.86, 7.76], [2.73, 4.74, 6.7], [10.93, 0.21, 9.44], [4.44, 6.37, 2.3], [5.78, 10.35, 1.06], [6.76, 6.06, 12.15], [3.82, 0.87, 0.8], [10.12, 9.56, 9.19], [4.32, 0.49, 11.13], [9.13, 11.63, 8.38], [9.15, 2.98, 10.75], [0.69, 5.68, 1.29], [2.93, 6.07, 0.56], [5.59, 1.36, 2.3], [10.0, 1.19, 1.02], [3.5, 8.22, 3.29], [11.15, 0.16, 2.78], [11.97, 9.07, 3.86], [0.53, 3.29, 1.5], [3.55, 9.52, 1.32], [10.18, 7.7, 7.73], [1.12, 10.69, 10.83], [1.44, 8.19, 6.6], [9.48, 2.36, 5.46], [6.2, 0.67, 5.83], [8.74, 5.87, 5.28], [6.95, 3.37, 2.08], [8.34, 12.26, 0.65], [10.78, 1.44, 11.42], [0.69, 10.99, 0.61], [4.21, 2.59, 8.3], [6.98, 9.13, 10.02], [3.39, 8.09, 12.05], [1.28, 2.03, 10.2], [0.05, 6.8, 3.35], [2.75, 2.77, 1.48], [3.1, 11.46, 4.14], [4.85, 9.6, 6.91], [10.37, 3.52, 3.63], [7.46, 2.65, 6.7], [8.78, 6.47, 11.11], [6.06, 11.62, 11.61], [2.05, 7.0, 4.72], [10.84, 3.19, 7.29], [8.61, 5.98, 8.72], [11.37, 10.46, 1.93], [5.07, 11.85, 7.3], [0.68, 6.62, 9.91], [6.84, 8.51, 7.58], [2.62, 11.64, 1.77], [2.52, 5.42, 9.0], [12.33, 1.8, 8.4], [9.94, 4.74, 12.13], [4.42, 1.0, 4.31], [3.19, 8.49, 8.17], [8.12, 8.15, 5.57], [3.76, 4.04, 12.33], [11.01, 5.56, 4.57], [5.9, 1.52, 9.55], [3.05, 3.48, 10.12], [6.08, 3.84, 12.53], [6.8, 12.05, 2.33], [9.1, 8.8, 11.16], [1.25, 2.59, 5.14], [7.14, 2.0, 11.4], [12.27, 2.2, 3.38], [5.39, 7.59, 11.0], [10.31, 11.29, 6.35], [9.7, 0.14, 4.65], [4.46, 6.69, 9.07], [6.41, 6.2, 7.85], [12.23, 4.87, 6.49], [0.01, 11.4, 6.86], [5.85, 4.39, 6.43], [1.14, 0.85, 6.76], [7.13, 5.11, 3.69], [12.26, 5.25, 11.73], [4.68, 9.7, 4.58], [9.29, 3.39, 1.53], [7.01, 9.59, 4.15], [12.12, 10.8, 9.15], [1.09, 10.15, 5.22]]}}, "density": {"method": "It's an input.", "g_per_cm3": 2.3}, "pressure": {"method": "The static pressure at that density, in r²SCAN+rVV10 by our DFT code.", "known_error": "It was within 1.5 GPa of VASP's in 19 films. It depends on the quench, and isn't a prediction of a deposited film's stress.", "gpa": -0.6}, "thermal_conductivity": {"method": "Calculated by the harmonic theory of Allen and Feldman, in r²SCAN+rVV10 without spin, by our plane-wave PAW DFT code. That relaxed the cell's atoms again at its volume, to 0.003 eV/Å, and found its force constants by perturbation theory, at 500 eV and the k-point (¼, ¼, ¼). They were interpolated to 4×4×4 wavevectors. The long-ranged forces of the Born charges are left out in this cell, where the filled and empty levels at that k-point, which may be a defect's, lie within 0.5 eV, and the levels there are smeared by 0.05 eV. A mode's diffusivity sums its couplings to the others by the heat flux, and we gave that sum's delta function a Gaussian's standard deviation of 1.1 meV, which is four spacings of the lower half of the modes. The modes have Bose–Einstein statistics, and the structure is frozen at every temperature. Anharmonicity, the long free paths of sound waves, any electrons' heat and a film's interfaces are left out.", "known_error": "It failed its check, and can read far too low. For 17 films of silicon nitride, silicon and carbon at room temperature, it gave a median 0.7 of the measured value, and 0.4 to 1.0 for eight in ten. It told them apart no better than one constant does. Hydrogenated silicon came out at a third of the measured value, and a bulk diamond-like carbon at under a tenth. Three carbon films read 0.8 to 1.5 at room temperature, and 0.4 to 0.9 at 100 K.", "cautions": ["Some of these results are doubtful; see the notes after them."], "at_300_k_w_per_m_k": 0.803, "along_x_y_and_z_at_300_k_w_per_m_k": [0.774, 0.762, 0.873], "by_temperature_w_per_m_k": {"100 K": 0.477, "150 K": 0.632, "200 K": 0.72, "250 K": 0.771, "300 K": 0.803, "400 K": 0.838, "500 K": 0.856, "600 K": 0.866}, "notes_on_the_results": {"cautions": ["In this cell, halving or doubling the Gaussian changes the value at 300 K by 14%.", "In this cell, halving or doubling the Gaussian changes the value at 100 K by 21%."]}}, "run_times": ["r²SCAN+rVV10 relaxation, perturbation theory and Allen–Feldman sums in our DFT code (101 atoms): 1,773 s on 16 vCPUs (AMD EPYC)."]}